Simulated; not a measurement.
{"formula": "ScInSe2", "space_group": "R3m", "property": "point defect", "of": {"defect": "N on Se's site", "site": ["Se", "3a", 0, 0, 0.6007]}, "method": {"name": "r²SCAN+rVV10 supercell at one k-point, searched from several starting structures in PBEsol, corrected for its size, and set against HSE06's band edges", "program": "VASP 6.6.1, with our DFT code for the band edges and the permittivity, and pydefect 0.10.1 for the correction", "known_error": "Twenty-four acceptors' levels were 0.26 eV from measured ones on average, and mostly too deep; formation energies were 0.5 eV off for Schottky and Frenkel pairs, nearly all in halides, and a like calculation of neutral oxygen vacancies was 0.8 eV off; those tests had no host whose gap r²SCAN closes."}, "notes": ["N₂ is taken as no richer than at 1000 K and 1 bar, and all else is at 0 K."], "caution": "Some of these results are doubtful; see the notes after them.", "structure": {"cell": {"a": 3.869, "c": 23.192}, "sites": [["Sc", "3a", 0, 0, 0], ["In", "3a", 0, 0, 0.168], ["Se", "3a", 0, 0, 0.3999], ["Se", "3a", 0, 0, 0.6007]], "relaxed_in": "r²SCAN+rVV10", "starting_structure": "a calculated one from the Alexandria database"}, "values": {"host_band_gap_eV": 0.4, "stable_charges": [0, -1], "transition_levels": [{"charges": "0/-1", "above_valence_band_eV": 0.0, "below_conduction_band_eV": 0.39, "kind": "shallow acceptor"}], "formation_energy_with_fermi_level_at_valence_band_top_eV": {"0": 0.89, "-1": 0.89}, "formation_energy_with_fermi_level_in_mid_gap_eV": 0.7, "growth_for_these_energies": {"favours_the_defect": "most", "chemical_potentials_from_elements_at_0_K_eV": {"N": -1.53, "Se": -1.31}, "in_equilibrium_with": ["the phases into which the crystal would decompose, in its place", "elemental In", "solid InSe from the Materials Project", "solid Sc₂Se₃ from the Materials Project", "solid ScN from the Materials Project"]}}, "ground_state": {"method": "r²SCAN+rVV10", "program": "our DFT code", "energy_above_hull_meV_per_atom": 46, "magnetic_order": "none"}, "notes_on_the_results": {"notes": ["Charges from +1 to −1 were calculated, in a supercell of 48 atoms whose images lie 11.2 Å apart. There, at one mean-value k-point, away from Γ, VASP relaxed ten defect structures with PBEsol, and then, with r²SCAN+rVV10, the best at each charge that the defect held. A relaxation stops, often at its first step in the second functional, once it is predicted to gain under 4 meV more in the first or 8 meV in the second, and that gain is counted. One that runs out of steps may have up to 50 meV left. The size correction (after Kumagai and Oba) uses a static permittivity of 31 to 83 by axis. That permittivity may not be converged. Of two sites it is on the one that is lowest at a charge of −1, by 0.31 eV in PBEsol. Its other charges were started only there, and on another site its levels may differ.", "Aligned by the mean electrostatic potential, HSE06's valence-band top lies 0.08 eV below r²SCAN+rVV10's, and its conduction-band bottom 0.24 eV above r²SCAN+rVV10's, whose gap is 0.08 eV with the supercell's settings. Unless it is said below, a deep level stays put while those edges move, so its depth changes by that edge's shift.", "The level (0/−1) is shallow: no deeper state of its hole was found by a search that began in PBEsol, and a hydrogen-like model with a calculated band mass of 0.23 free-electron masses binds it by under 0.01 eV.", "At a charge of −1, it has 3 Sc at 2.08 Å and 1 In at 2.36 Å, where Se had 3 Sc at 2.71 Å and 3 In at 3.21 Å (of which 2 In are now 4.10 Å away), and lies 0.8 Å off the site, and one In atom has moved 1.5 Å towards the defect's site.", "These energies put the crystal 46 meV per atom above its competing phases of other formulas, so it is taken as level with them, which narrows the chemical potentials' range or fixes them.", "With the Fermi level at the valence-band top, the formation energy is 3.85 eV at a charge of +1. By these runs that charge is never stable, and in a larger cell the defect may not keep it.", "With so narrow a gap in r²SCAN the bands are far from parabolic, so the band mass is rough, and so is a shallow level's depth. Only the nearest neighbours are listed, so longer bonds may be left out.", "The remaining notes are on the crystal's structure and ground state.", "Another structure of this formula, one built by analogy with a form of TlScSe₂, in space group R-3m, lies 10 meV per atom below the crystal.", "In r²SCAN+rVV10, a gap as narrow as this crystal's is often half the real one, or less."]}, "run_times": {"this_property": ["Our DFT code, r²SCAN single point, 3 runs (4 atoms): from 7 s (100 k-points) to 36 s (2,646 k-points) on 4 vCPUs (AMD EPYC), summing to 52 s.", "Our DFT code, r²SCAN single point with band energies, 3 runs (4 atoms, 256 k-points): from 11 s (bands at 19 k-points) to 20 s (bands at 151 k-points) on 4 vCPUs (AMD EPYC), summing to 43 s.", "Our DFT code, HSE06 single point with band energies (4 atoms, 196 k-points, bands at 2 k-points): 53 s on 16 vCPUs (AMD EPYC).", "Our DFT code, r²SCAN single point with band energies (4 atoms, 256 k-points, bands at 4 k-points): 7 s on 4 vCPUs (AMD EPYC).", "Our DFT code, r²SCAN DFPT Γ-point phonons, permittivity and Born charges with their ground state (4 atoms, 256 k-points, 500-point k-mesh for the density and further k-points of its own for the field's response): 35 s on 16 vCPUs (AMD EPYC).", "Our DFT code, r²SCAN DFPT Γ-point phonons with their ground state (4 atoms, 1,323 k-points): 27 s on 16 vCPUs (AMD EPYC).", "pydefect, finite-size charge corrections, 9 runs: 2 to 4 s each on 4 vCPUs (AMD EPYC), summing to 26 s.", "Its runs, timed or not, include those on the perfect crystal, and any on an element, but not those behind its hull of competing phases."]}}